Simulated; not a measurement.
{"formula": "InGa3N4", "space_group": "Cm", "property": "surface energy and band edges", "of": {"face": "(1 1 -1)", "terminations": ["InGaN2, with Ga2N2 at 0.94 Å beneath it as cut", "Ga2N2, with InGaN2 at 0.94 Å beneath it as cut"]}, "method": {"name": "r²SCAN on a slab, with HSE06 for the band edges that are marked so", "program": "dft", "known_error": "In our tests on ten faces, ionisation energies were on average 0.4 eV off in HSE06 and 0.8 in r²SCAN, and up to 1.1 and 1.7 too low (MgO), and seven faces' affinities 0.3 and 0.4 eV off on average, and up to 0.9 and 1.2; the surface energy is untested."}, "notes": ["The cut breaks 8.6 Ga–N (1.96 to 2.00 Å) and 2.9 In–N (2.09 Å) bonds per nm², for the two new faces together.", "The slab's two sides differ, so its energy and stress are their means, and any pair of numbers is in the order of the terminations.", "The slab is bare and stoichiometric. A learned potential (PET-OMat) chose its cut and starting positions, from which r²SCAN relaxed it, with its middle held. A reconstruction may have been missed.", "The remaining notes are on the crystal's structure and ground state.", "The gap in r²SCAN is typically 20 to 30% too narrow, by our tests."], "caution": "Some of these results are doubtful; see the notes after them.", "structure": {"cell": {"a": 12.063, "b": 3.266, "c": 5.681, "beta": 117.8}, "sites": [["In", "2a", 0, 0, 0], ["Ga", "2a", 0.2459, 0, 0.5812], ["Ga", "2a", 0.4981, 0, 0.5038], ["Ga", "2a", 0.7542, 0, 0.0913], ["N", "2a", 0.1994, 0, 0.1997], ["N", "2a", 0.4265, 0, 0.7427], ["N", "2a", 0.6864, 0, 0.6925], ["N", "2a", 0.9374, 0, 0.2919]], "relaxed_in": "r²SCAN", "starting_structure": "an ordered model of a disordered alloy, made by putting other elements into a structure from the Materials Project or the Crystallography Open Database and relaxing it with the learned potential PET-OMat", "slab": {"atoms": 48, "thickness_A": 17.0, "surface_cell": {"a": 6.25, "b": 6.27, "gamma": 116.9}}}, "values": {"mean_surface_energy_J_per_m2": 1.59, "ionisation_energy_eV": [5.12, 5.95], "electron_affinity_eV": [3.73, 4.56], "ionisation_energy_hse06_eV": [5.47, 6.39], "electron_affinity_hse06_eV": [3.29, 4.21], "mean_tensile_surface_stress_averaged_over_directions_N_per_m": -0.8, "outer_atoms_move_out_from_slab_middle_A": [{"N": {"least": -0.2, "greatest": -0.08}, "In": 0.01, "Ga": -0.33}, {"N": {"least": -0.06, "greatest": 0.17}, "Ga": -0.38}]}, "ground_state": {"method": "r²SCAN", "program": "dft", "energy_above_hull_meV_per_atom": 55, "magnetic_order": "none"}, "notes_on_the_results": {"notes": ["The surface stress isn't converged with thickness: a thinner slab gives -0.6 N/m."]}, "run_times": {"this_property": ["The learned potential PET-OMat, first guess at the structure, which DFT may not use (8 atoms): 11 s on 4 vCPUs (AMD EPYC).", "The learned potential PET-OMat, screening and relaxations of candidate slabs, 4 runs (at most 128 atoms): from 47 s (1 face) to 4.1 min (14 faces) on 16 vCPUs, summing to 6.7 min.", "r²SCAN relaxation in a fixed cell, 7 runs (cell with vacuum): from 17 s (32 atoms, 9 k-points, 5 steps) to 74 s (32 atoms, 72 k-points, 5 steps) on 16 vCPUs (AMD EPYC), summing to 4.2 min.", "r²SCAN single point, 20 runs: from 15 s (24 atoms, 28 k-points, cell with vacuum) to 2.2 min (64 atoms, 90 k-points, cell with vacuum) on 16 vCPUs (AMD EPYC), summing to 16 min.", "r²SCAN single point, 6 runs: from 9 s (8 atoms, 120 k-points) to 19 s (16 atoms, 80 k-points) on 4 vCPUs (AMD EPYC), summing to 72 s.", "r²SCAN single point with band energies, 2 runs (cell with vacuum): 41 s (48 atoms, 16 k-points, bands at 20 k-points) and 2.2 min (88 atoms, 8 k-points, bands at 22 k-points) on 16 vCPUs (AMD EPYC).", "r²SCAN single point with band energies, 2 runs (8 atoms, bands at 1 k-point): 6 s (80 k-points) and 9 s (225 k-points) on 4 vCPUs (AMD EPYC).", "HSE06 single point with band energies (8 atoms, 225 k-points, bands at 1 k-point): 13 s on 16 vCPUs (AMD EPYC).", "HSE06 single point, 3 runs (cell with vacuum): from 3.9 min (32 atoms, 4 k-points) to 13 min (56 atoms, 6 k-points) on 16 vCPUs (AMD EPYC), summing to 26 min.", "Together these used 15 vCPU-hours.", "These runs were for 6 cuts of its faces together."]}}